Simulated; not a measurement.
{"step": "SiCl3F* → SiCl3* + F*", "face": "tetragonal WSi₂(112)", "about": "Part of a network of reactions for the thermal atomic layer deposition of WSi2 on itself. The slab was cut from the crystal at rev-vdW-DF2's lattice (a = 3.226, c = 7.858 Å), and is 8.4 Å thick, with its lowest 57% of atoms held and Si outermost. In rev-vdW-DF2 it had the lowest surface energy of 19 endings of 9 low-index faces that aren't polar, each in its smallest cell, at chemical potentials midway between those of the film's equilibria with its two neighbouring solids. In rev-vdW-DF2's tests of this slab with Cl, CO and an adatom, a finer k-mesh than the energies' moved an energy of adsorption by up to 0.005 eV (0.3%), a wider cell (where the site was the same) by 0.04 eV (2.4%), and more held layers by 0.09 eV (5.5%), where the percentages are of those energies' mean size. Its outer atoms shift off their symmetric places, in patterns that lie within 0.02 eV a cell of one another. The film is taken to be this form of the crystal, though it may grow in another, or be amorphous.", "method": "Plane-wave PAW DFT in our DFT code. rev-vdW-DF2 made the structures and vibrations, from starts that learned potentials proposed, and r²SCAN+rVV10, optB88-vdW and RPBE are single points on those structures. optB88-vdW is close kin to rev-vdW-DF2, so their agreement shows little, and RPBE has no dispersion, so it binds large fragments too weakly. A star marks what is adsorbed. Each fragment is alone in its cell on a clean face, where a film that grows is crowded and rough. Energies are electronic, with no zero-point energy unless they say so. The slab is W24Si60, with its lowest 48 atoms held, in a cell of 1.24 nm² by 27.5 Å, with a dipole correction. Its k-mesh is 2×2 shifted for structures and 3×3 for energies, which are extrapolated from a Gaussian smearing of 0.2 eV. Each energy had a search for lower electronic states. rev-vdW-DF2's also tested for a magnet, and the other methods have spin only where it found one. Wavenumbers are with the slab held still, so by the reduced mass the stretch of a bond to one of its atoms is too low, by up to about half where that atom is much the lighter. Reactants and products are each at their lowest found, and apart, from runs that aren't among those timed here. For a metal complex that any cycle doses, a whole silane, H2, O2, O3 and N2O, that is only among the forms in which it lands from the gas. Free molecules and solids were relaxed in rev-vdW-DF2 too, in cells and meshes of their own, and each method has one cutoff for them and the slab. Atoms count as bonded within 1.22 times the sum of their covalent radii plus 0.1 Å, and hollows of different stacking aren't told apart.", "search": "The learned potential PET-MAD began 36 scans and 80 guesses with the bonds half made, and refined the lowest. Another learned potential climbed from 32 copies of the lowest tops. DFT tried 3 of the lowest paths, and a lower one may exist. Moves between sites and conformers are taken to be faster than the step. One calculator jumped between all these structures, which is the likely cause of any warning on its trajectory's energy.", "known_errors": ["Against 15 barriers of small molecules on Ru, Rh, Ir and NiAl, derived from measurements (three are those of functionals that match molecular beams, one of them RPBE), the mean absolute error was 0.41 eV (46% of the mean size) in rev-vdW-DF2, 0.50 (55%) in r²SCAN+rVV10, 0.35 (39%) in optB88-vdW and 0.16 (18%) in RPBE. On average rev-vdW-DF2 put the 7 from the gas 0.56 eV (77%) too low, the 5 splittings on the surface 0.29 eV (31%) too low and the 3 recombinations 0.28 eV (22%) too high. In rev-vdW-DF2, 29 differences between them of over 0.2 eV (0.87 on average) were 58% off, and 86% had the right sign. So rev-vdW-DF2 missed our pass mark (0.2 eV and 25%, with differences under 50% off and 85% right in sign). RPBE met it. Trends between faces are barely tested. No measured case had a halogen, a precursor or a large ligand, or was on Mo or a silicide.", "A random 162 steps were searched again on PET-MAD alone, about three times as hard and from another seed. In rev-vdW-DF2 its top was over 0.1 eV lower (about 14% of a typical barrier) in 24, and that much higher in 11. Only 10 of the lower ones were converged saddles that lead to the products, and those were at most 0.5 eV lower.", "As a test of the program alone, VASP made r²SCAN+rVV10 single points on the same structures for 1099 steps of smaller fragments without spin. Its barriers differed from our DFT code's by a mean 0.004 eV (0.6% of their mean size), and by at most 0.03."], "outcome": "On the lowest proposed path DFT couldn't converge this step's saddle, so the barrier is only an estimate, which may be too high or too low. The top is no stationary point: DFT relaxed it with its reacting coordinates held where PET-MAD's path was highest, and with springs on any other bond within the adsorbate that was about to part. ", "reaction_energy_eV": {"rev-vdW-DF2": -1.28, "r²SCAN+rVV10": -1.39, "optB88-vdW": -1.28, "RPBE": -1.25, "range": "0.14 eV, 11% of their mean size (0.11 eV without RPBE)", "signs": "agree"}, "in_rev-vdW-DF2": {"apart": {"SiCl3F*": "no bond to the slab", "SiCl3*": "Si to 1 Si", "F*": "F to 1 Si"}, "at_the_top": {"bonds_to_the_slab_Å": {"F1–Si(s)": [1.93], "Si2–Si(s)": [2.46], "Cl3–Si(s)": [2.32]}, "own_bonds_Å": {"F1–Si2": 1.95, "Si2–Cl3": 2.58, "Si2–Cl4": 2.13, "Si2–Cl5": 2.07}, "bader_charge_e": -1.16, "bader_charges_e": {"F1": -0.88, "Si2": 1.82, "Cl3": -0.67, "Cl4": -0.72, "Cl5": -0.7}, "work_function_eV": {"clean": 4.63, "with_it": 5.04}, "largest_move_of_a_slab_atom_Å": 0.56, "wavenumbers_cm-1": "171i 44 55 74 90 109 126 167 201 229 235 273 354 420 534", "structure_Å": "F1 0.00 0.00 1.84; Si2 1.33 -1.37 2.23; Cl3 -0.85 -2.71 1.87; Cl4 2.78 0.16 2.53; Cl5 1.15 -1.97 4.20; Si(s) -0.57 0.29 0.02; Si(s) 2.07 -2.36 0.11; Si(s) -0.38 -2.13 -0.32"}}, "notes": ["SiCl3F* is taken as it lands from the gas, with no full bond from its Si to the slab. A form with one may be much lower, and may be the one in which it lands on another face.", "In RPBE the reactant lies above the free molecule at this structure, so that method's rates here mean little."], "run_times": ["a search for a fragment's poses with the learned potential PET-MAD (89 atoms): 477 s on 16 vCPUs (AMD EPYC).", "a search for a step's saddles with the learned potential PET-MAD (89 atoms): 3,935 s on 16 vCPUs (AMD EPYC).", "rev-vdW-DF2 search for a saddle and its ends in our DFT code, with the learned potential PET-MAD choosing the steps, 2 runs (89 atoms): 799 to 3,887 s each on 16 vCPUs (AMD EPYC).", "rev-vdW-DF2 relaxation of a slab in our DFT code (84 atoms): 26 s on 16 vCPUs (AMD EPYC).", "rev-vdW-DF2 single point on a slab in our DFT code, with a search for lower electronic states, 3 runs (84 to 89 atoms): 15 to 298 s each on 16 vCPUs (AMD EPYC).", "r²SCAN+rVV10 single point on a slab in our DFT code, with a search for lower electronic states, 2 runs (84 to 89 atoms): 90 to 183 s each on 16 vCPUs (AMD EPYC).", "optB88-vdW single point on a slab in our DFT code, with a search for lower electronic states, 2 runs (84 to 89 atoms): 30 to 55 s each on 16 vCPUs (AMD EPYC).", "RPBE single point on a slab in our DFT code, with a search for lower electronic states, 2 runs (84 to 89 atoms): 39 to 47 s each on 16 vCPUs (AMD EPYC, Intel Xeon).", "searches for saddles and their ends with a learned potential, and not DFT (89 atoms): 20 s on one shared H100.", "rev-vdW-DF2 force constants of an adsorbate by finite differences in our DFT code (89 atoms): 554 s on 16 vCPUs (AMD EPYC)."]}